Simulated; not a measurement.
{"property": "adsorption energy", "adsorbate": "SiCl4", "adsorbate_name": "silicon tetrachloride", "adsorbate_formula": "Cl4Si", "surface": "α-quartz SiO₂(10-10) with 7.6 vicinal silanols per nm²", "series": ["Adsorption of the compounds MCl4 on α-quartz SiO₂(10-10) with 7.6 vicinal silanols per nm², changing the central atom M", "Adsorption of SiCl4 on hydroxylated SiO₂, changing its form and face"], "definition": "The energy of the slab with one adsorbate, less those of the relaxed clean slab and the free adsorbate, so that a negative one means binding. It has no zero-point, thermal or spin–orbit term.", "method": "Plane-wave PAW DFT, with a dipole correction and Gaussian smearing of 0.01 eV, extrapolated to none. r²SCAN+rVV10 relaxed the slabs at a cutoff of 570 eV with the Γ point. rev-vdW-DF2, RPBE-D3, HSE06-D3 and ωB97M-V are self-consistent single points on those structures, at 510 eV (570 for ωB97M-V). D3 is the dftd3 library's, with zero damping for RPBE and Becke–Johnson damping for HSE06. The free adsorbate is in a box, at Γ. The DFT code's cutoffs are the middle of a smooth edge, and its single points have its search for lower electronic states. The slab's runs have no spin, and that with the adsorbate was tested for a magnetic state.", "slab": "The slab was cut from the bulk crystal, with six planes of Si. Its lowest layers are held at the bulk's places, and their cut bonds are capped with OH. Its top was annealed with the learned potential PET-MAD-S 1.6, and r²SCAN+rVV10 then chose among several forms. Its cell has 30 Si, 70 O and 20 H, and one adsorbate on one side, which is 0.76 per nm².", "search": "The learned potential PET-MAD with D3 and another learned potential proposed poses from 208 starts and 48 further moves. DFT took a few steps in 10 trials, and went on to relax 4. The search was for the whole molecule, and didn't look for its reactions, whose products may lie much lower. Starts were put in contact, so a barrier may lie between the gas and a structure here.", "known_errors": "Against 14 measured energies of small molecules on hydroxylated silica, r²SCAN+rVV10 failed our check. It missed them by 0.51 eV on average (95% of their mean), mostly binding too strongly, and changes between like cases by 0.30 eV (326%). The other methods' errors in the energies were 83% in rev-vdW-DF2, 78% in RPBE-D3, 101% in HSE06-D3 and 93% in ωB97M-V. All but one of those cases set a powder against the best site of a small patch of glass, which has deep hollows and strained Si. They leave out additions across a Si–O bond, by a rule made after the first results. On quartz, the one crystal, r²SCAN+rVV10's error was 5%. None of those adsorbates had Cl or Si. In 76 adsorptions of molecules on silicon and, less often, its oxide and nitride, mostly weak ones, the mean differences from our values corrected to CCSD(T) were 8% (0.05 eV) for r²SCAN+rVV10, 10% for rev-vdW-DF2, 12% for ωB97M-V, 15% for RPBE-D3 and 17% for HSE06-D3. In 70 random cases, two searches that were at least as thorough as this one differed by over 0.05 eV in five (by up to 1.2 eV, or about 50%), and in a sixth only one of them found a minimum with the molecule whole. So a lower structure is missed in a few per cent or more. In 25 cases, 1.3 to 2 times the area moved the energy by 0.02 eV on average (1%), and 0.19 at most. In 27 cases on nine crystalline faces, a slab half as thick again moved it by 0.01 eV on average (1%) and 0.08 at most, but on rutile TiO₂(110) the thickness moved it by up to 0.3 eV (12%).", "adsorption_energy_eV": {"r²SCAN+rVV10": -0.38, "rev-vdW-DF2": -0.31, "RPBE-D3": -0.32, "HSE06-D3": -0.42, "ωB97M-V": -0.4}, "agreement": "The 5 functionals agree on the sign. They span 0.11 eV, or 29% of r²SCAN+rVV10's value.", "in_r²SCAN+rVV10": {"geometry": {"about": "A bond here is a distance within 0.4 Å of the sum of two covalent radii, or 0.3 Å with H.", "binding": "No atom of it is within bonding distance of the surface, and it has no ordinary hydrogen bond.", "pair_that_comes_nearest_to_a_bond_ang": {"adsorbate Cl to surface O": 3.27}, "height_of_its_lowest_Cl_over_the_outermost_O_ang": 2.13, "its_most_changed_bonds_free_and_adsorbed_ang": {"Si–Cl": [[2.022, 2.027], [2.022, 2.023], [2.022, 2.021], [2.022, 2.022]]}, "largest_move_in_the_slab_but_for_H_ang": {"O": 0.06}, "shortest_distance_to_its_periodic_images_ang": 7.87}, "parts_of_the_energy_eV": {"straining_the_slab": 0.01, "straining_the_adsorbate": 0.0, "joining_the_two_in_those_shapes": -0.39}, "rVV10's_term_within_the_whole_eV": -0.25, "bader_charges_e": {"net_on_the_adsorbate's_atoms": 0.01}, "dipole_of_the_free_adsorbate_debye": 0.0, "shift_of_the_vacuum_level_on_adsorption_eV": -0.02, "vibrations": {"about": "Harmonic and unscaled. The slab is fixed. Modes against the surface are rough, and those under 100 cm⁻¹ aren't listed.", "free_per_cm": [614, 611, 611, 416, 218, 218, 218, 145, 145], "adsorbed_per_cm": [613, 610, 604, 415, 220, 220, 217, 149, 147], "change_of_zero_point_energy_on_adsorption_eV": 0.01}, "structure": {"about": "In Å, from the slab's nearest atom, with z along the outward normal.", "cell_ang": [[11.121, 0.0, 0.0], [0.937, 11.766, 0.0], [0.0, 0.0, 30.0]], "adsorbate": ["Si -3.70 -0.15 3.12", "Cl -5.19 -0.95 1.99", "Cl -1.92 -0.51 2.24", "Cl -3.99 1.84 3.34", "Cl -3.73 -1.03 4.94"], "nearest_atoms_of_the_slab": ["H 0.00 0.00 0.00", "H -4.23 -3.04 0.03", "H -6.96 -2.37 -0.01", "H -1.64 1.60 0.00", "O 0.43 -0.88 0.00", "O -6.53 -3.25 0.00", "O -7.62 -0.79 -0.29", "O -3.85 1.47 0.00", "H -4.29 2.35 0.01", "O -0.71 1.55 -0.27", "O -2.96 -0.64 -1.12", "O -3.32 -3.14 -0.27", "O -5.45 -0.10 -1.61", "Si -4.00 0.58 -1.34"]}}, "orbital_levels_from_the_vacuum_eV": {"about": "A thin slab's edges differ from a thick crystal's, and may be those of either face. An empty level within 1.2 eV of the vacuum is left out.", "r²SCAN+rVV10": {"clean_slab_over_the_whole_zone": {"highest_filled": -8.49, "lowest_empty": -2.05}, "free_adsorbate": {"highest_filled": -8.47, "lowest_empty": -1.39}, "with_the_adsorbate_on_the_mesh": {"highest_filled": -8.43, "lowest_empty": -2.03, "shares_of_those_on_the_adsorbate": [0.43, 0.03]}}, "HSE06": {"clean_slab_over_the_whole_zone": {"highest_filled": -9.4, "lowest_empty": -1.85}, "free_adsorbate": {"highest_filled": -9.15, "lowest_empty": -1.26}, "with_the_adsorbate_on_the_mesh": {"highest_filled": -9.15, "lowest_empty": -1.84, "shares_of_those_on_the_adsorbate": [0.91, 0.02]}}}, "runs_below": "They are those on the slab with its adsorbate, and any that ran out of memory. The references' had like inputs, and are left out with their warnings. The first steps were stopped after six on purpose, which the DFT code can call a failure.", "run_times": ["relaxations with a learned potential, and not DFT (125 atoms): 22 s on one shared H100.", "search for poses with the learned potential PET-MAD-S 1.6.0 and D3 (125 atoms): 800 s on 16 vCPUs (Intel Xeon).", "r²SCAN+rVV10 first steps from several poses in the DFT code, 3 runs (125 atoms): 109 to 192 s each on 8 vCPUs (AMD EPYC).", "r²SCAN+rVV10 relaxation, 3 runs (125 atoms): 24 to 127 s each on 8 vCPUs (AMD EPYC).", "r²SCAN+rVV10 forces at displaced structures, for vibrations, in the DFT code (125 atoms): 540 s on 8 vCPUs (AMD EPYC).", "r²SCAN+rVV10 single point, 2 runs (125 atoms): 230 to 377 s each on 8 vCPUs (Intel Xeon).", "rev-vdW-DF2 and RPBE single points (125 atoms): 63 s on 8 vCPUs (Intel Xeon).", "HSE06 single point (125 atoms): 315 s on 8 vCPUs (Intel Xeon).", "ωB97M-V single point (125 atoms): 493 s on 8 vCPUs (AMD EPYC)."]}